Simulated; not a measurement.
{"title": "Diffusion of Ir through NbB₂, by Nb vacancies", "series": ["Guests in NbB₂, on the Nb site", "Ir in conducting borides, oxides and phosphides, on a metal's site"], "method": "Plane-wave PAW DFT in our DFT code, in a neutral periodic cell of the ideal crystal, of fixed size, at 0 K, with no zero-point energy or spin–orbit coupling. The learned potentials PET-MAD-S 1.6 and PET-OMat-S 1.0 proposed starting structures, and give none of the values. r²SCAN relaxed them with quicker settings: a 2×2×2 k-mesh, a smearing of 0.2 eV, coarser grids, larger cores for a host's late metals, and plane waves that fade out around 390 eV. r²SCAN's energies are single points at those structures, on a 6×6×5 mesh (interpolated from a coarser one) with that cutoff at 570 eV and a search for lower electronic and magnetic states, and are extrapolated from a smearing of 0.1 eV to none. PBEsol, RPBE and optB86b-vdW gave single points on the coarse mesh, with spin only where r²SCAN has moments and with those structures stretched to each one's own lattice, and take r²SCAN's correction for the mesh.", "search": "As the barrier was high, each potential led a search of its own. In the one that is kept, the potential found 46 forms and tried 296 paths between them. Over both, r²SCAN made 58 relaxations, screened the saddles that could matter by single points, and made 44 climbing-image elastic bands, from bent starts. No saddle's vibrations were calculated. The search allows one vacancy, within 5.6 Å of the guest, and at most one host atom on a wrong site, so it leaves out clusters of vacancies. This is diffusion through the perfect lattice, while in a real film grain boundaries are often much faster.", "definitions": "The migration barrier is the highest saddle of the lowest path found on which the guest can travel without end, over the defect's lowest form. The pair has to travel as a whole, so the vacancy must also get round the guest, or leave it and come back. A binding energy is positive where the two attract. The activation energies are the highest saddle over the lone guest on its site, with and without the cost of making the vacancy, and hold at low temperature while few guests are paired. But where a vacancy costs less than the binding energy, most guests on these sites are paired in equilibrium, so the one with equilibrium vacancies counts from the pair, and equals the migration barrier. Clusters aren't allowed for. A guest that prefers another sort of site has to pay that difference too. A removed host atom joins its own pure element (body-centred cubic Nb; α-rhombohedral B), so energies for different sites aren't for one equilibrium. A relaxation volume is by how much the defect would swell the crystal at a fixed shape (which the bulk modulus also assumes), and directions are on the conventional cell's three axes.", "known_errors": "Against measurements, the main method's activation energies with equilibrium vacancies, taken at a pure element's chemical potential or midway between the two and not at these records' narrower limits, were 51% off on average (2.25 eV, and at worst 101% too high, for Mo in MoSi₂) for 10 cases in TiC, ZrC, NbC, NiAl, MoSi₂, TiSi₂, CoSi₂ and TiN, and 9 were too high. That misses our mark for the values. The other functionals erred alike. The cell's size and the search's limits explain a part. The rest, which wasn't tested, is probably that real samples are off stoichiometry, and diffuse by clusters of defects or along boundaries. So diffusion in a real film may be many decades faster. The barrier wasn't checked apart from the other terms. In tests, a final mesh 1.6 times as dense moved 9 barriers by 0.01 eV on average (0.4% of their size, and 0.03 eV at most), and 21 vacancies' formation energies by 0.03 eV on average (1.4% of their size, and 0.13 eV at most). Cells of twice the size moved 14 barriers by 0.09 eV on average (3.0% of their size, and 0.39 eV at most), and 12 vacancies' formation energies by 0.07 eV on average (2.3% of their size, and 0.29 eV at most). VASP in our DFT code's place moved 7 barriers by 0.01 eV on average (0.3% of their size, and 0.02 eV at most), and 4 vacancies' formation energies by 0.01 eV on average (0.3% of their size, and 0.02 eV at most). The search can miss a lower path or form. Of 53 routes that a test searched again, twice as hard and with other potentials, 4 ended with a saddle or a resting form over 0.1 eV lower, and 2 with one that much higher, by up to 23% of the barrier. Binding energies are less sure in proportion. The denser mesh moved 7 of them by 0.03 eV on average (9% of their size, and 0.06 eV at most), and the larger cells moved 10 by 0.04 eV (10%, and 0.14 eV at most).", "doubts": ["Some of these results are doubtful; see the notes after them."], "host": {"name": "NbB₂", "structure": "AlB₂ type", "space_group": "P6/mmm (191)", "r²SCAN lattice constants, Å": [3.102, 3.102, 3.324], "r²SCAN bulk modulus, GPa": 297, "supercell": "192 sites, at least 12.41 Å from their images", "formation energy, eV per atom": {"r²SCAN": -0.75, "PBEsol": -0.79, "RPBE": -0.71, "optB86b-vdW": -0.74}, "r²SCAN mean Bader charges, e": {"Nb": 1.42, "B": -0.71}}, "values": {"migration barrier, eV": {"r²SCAN": 4.49, "PBEsol": 4.83, "RPBE": 4.41, "optB86b-vdW": 4.51}, "vacancy's formation energy, eV": {"against pure Nb": {"r²SCAN": 1.35, "PBEsol": 1.87, "RPBE": 1.36, "optB86b-vdW": 1.57}}, "binding energy of the lowest pair, eV": {"r²SCAN": 0.21, "PBEsol": 0.2, "RPBE": 0.2, "optB86b-vdW": 0.19}, "activation energy at a fixed concentration of vacancies, eV": {"r²SCAN": 4.29, "PBEsol": 4.63, "RPBE": 4.21, "optB86b-vdW": 4.32}, "r²SCAN binding energy of a pair 5.37 Å apart, partly with the quicker settings, eV": 0.05, "the path's highest hop that moves the guest": {"in which": "the guest moves 1.8 Å", "its top over the lowest pair, eV": {"r²SCAN": 1.49, "PBEsol": 1.67, "RPBE": 1.49, "optB86b-vdW": 1.5}}, "directions": "That barrier is for travel within the (0 0 1) plane or any equivalent. A vacancy that goes further than 5.6 Å from the guest wasn't tried, and might open more directions at that barrier.", "migration barrier in all three dimensions (an upper bound), eV": {"r²SCAN": 6.74, "PBEsol": 7.22, "RPBE": 6.56, "optB86b-vdW": 6.78}, "agreement": "r²SCAN, PBEsol, RPBE and optB86b-vdW put the migration barrier from 4.41 to 4.83 eV, a spread of 9% of r²SCAN's value."}, "rates": {"about": "Each is log₁₀ of a rate in s⁻¹, as ν exp(−E/kT) with that functional's energy. ν is 5 THz, the frequency in a sine-shaped well of the limiting hop's r²SCAN height, length and mass. That leaves out the entropy and the number of equivalent hops, which can add two or more decades, and an error of 0.1 eV is 0.75 decades at 400 °C.", "one pair's passages over the highest saddle": {"100 °C": {"r²SCAN": -48.0, "PBEsol": -52.5, "RPBE": -46.9, "optB86b-vdW": -48.2}, "400 °C": {"r²SCAN": -21.0, "PBEsol": -23.4, "RPBE": -20.3, "optB86b-vdW": -21.0}, "800 °C": {"r²SCAN": -8.4, "PBEsol": -10.0, "RPBE": -8.0, "optB86b-vdW": -8.5}}}, "the lowest form, in r²SCAN": {"form": "The guest is on a site of Nb, 0.65 Å from its centre. Empty site: Nb (2.4 Å from the guest).", "guest's nearest atoms' distances, Å": {"B": [2.12, 2.12, 2.13, 2.14, 2.48, 2.48, 2.5, 2.51]}, "guest's Bader charge, e": -0.27, "guest's Bader volume, Å³": 16.3, "guest's moment, μB": 0.0, "relaxation volume, Å³": -2.9, "atoms around the guest (x y z from it, Å)": "B -0.28 -1.27 1.67; B -0.28 -1.27 -1.68; B 1.27 -0.37 1.67; B 1.27 -0.37 -1.68; B -1.82 -0.31 1.65; B -1.82 -0.31 -1.66; B 1.21 1.45 1.64; B 1.21 1.45 -1.65; Nb -1.85 -2.14 0.00; Nb 2.80 0.55 0.00; B -1.84 1.48 1.65; B -1.84 1.48 -1.66; B -0.32 2.35 1.65; B -0.32 2.35 -1.66; Nb -0.31 0.58 3.36; Nb -0.31 0.58 -3.37; Nb -3.39 0.58 0.00; B -0.29 -3.02 1.64; B -0.29 -3.01 -1.64; B 2.79 -1.24 1.63; B 2.79 -1.24 -1.64; Nb 1.23 3.25 -0.01"}, "the highest saddle, in r²SCAN": {"on a hop in which": "an atom of Nb moves 3.08 Å", "that atom's nearest atoms' distances, Å": {"B": [2.09, 2.09, 2.34, 2.34, 2.46, 2.46, 2.47, 2.48], "Ir": [2.68]}, "guest's nearest atoms' distances, Å": {"B": [2.11, 2.11, 2.29, 2.29, 2.3, 2.3], "Nb": [2.68, 2.68, 2.68]}, "guest's Bader charge, e": -0.57, "guest's Bader volume, Å³": 15.2, "guest's moment, μB": 0.0, "relaxation volume, Å³": 4.3, "atoms around the guest (x y z from it, Å)": "B 1.01 0.58 -1.76; B 1.01 0.58 1.76; B -0.58 1.42 -1.70; B -0.59 1.42 1.70; B 0.94 -1.22 -1.70; B 0.94 -1.22 1.70; Nb -2.30 -1.36 0.00; Nb 1.04 2.47 0.00; Nb 2.66 -0.33 0.00; B -2.15 0.46 -1.67; B -2.15 0.46 1.67; B -0.67 -2.10 -1.68; B -0.67 -2.10 1.68; Nb 0.87 -2.96 0.00; Nb -2.13 2.25 0.00; B -2.15 -1.24 -2.08; B -2.15 -1.24 2.08; B 2.55 1.47 -1.68; B 2.55 1.47 1.68"}, "path": {"about": "Energies here are r²SCAN's with the quicker settings, over form A, which is the lowest with the final ones. These hops can be repeated without end, and each round advances the guest by 1.55 Å along [1 1 0] on average.", "forms": {"A": {"energy, eV": 0.0, "form": "The guest is on a site of Nb, 0.65 Å from its centre. Empty site: Nb (2.4 Å from the guest)."}}, "hops": [{"from": "A", "to": "A", "in which": "an atom of Nb moves 3.08 Å", "top, eV": 4.49}, {"from": "A", "to": "A", "in which": "the guest moves 1.8 Å", "top, eV": 1.44}]}, "notes_on_the_results": {"doubts": ["In r²SCAN this ideal crystal would gain by forming vacancies at any chemical potentials, so a real one probably differs from it, and nothing is given for an equilibrium.", "A host atom's hop limits the path, and atoms can take wrong sites well under its top. Cycles with two host atoms on wrong sites weren't tried, so the barrier is an upper bound."]}, "run_times": ["r²SCAN relaxation of the perfect supercell, in our DFT code (192 atoms): 84 s on 16 vCPUs (AMD EPYC).", "r²SCAN single points at the full cutoff, on the fine mesh with a search for lower electronic states, and on the coarse mesh, in our DFT code, 8 runs (191 to 192 atoms): 38 to 67 s each on one H100.", "single points in PBEsol, RPBE, optB86b-vdW, in our DFT code, 4 runs (191 to 192 atoms): 11 to 37 s each on one H100.", "relaxations of a reference crystal or molecule in each functional, in our DFT code, 8 runs (1 to 36 atoms): 7 to 83 s each on 8 vCPUs (AMD EPYC, AMD EPYC 9755, Intel Xeon 6975P-C).", "a search for forms and paths with the learned potential PET-OMat-S 1.0, which only proposes structures (191 atoms): 1,199 s on 8 vCPUs (Intel Xeon).", "a stretch of the search for the lowest path, which is many r²SCAN relaxations and elastic bands, in our DFT code, 2 runs (191 atoms): 505 to 1,129 s each on one H100.", "a search for forms and paths with the learned potential PET-MAD-S 1.6, which only proposes structures (191 atoms): 8,946 s on 8 vCPUs (AMD EPYC).", "a search for single sites' forms with the learned potential PET-OMat-S 1.0, which only proposes structures, 2 runs (191 to 192 atoms): 96 to 722 s each on 4 vCPUs (AMD EPYC, Intel Xeon).", "r²SCAN relaxations of one site, in our DFT code, 2 runs (191 to 192 atoms): 99 to 493 s each on 8 vCPUs (AMD EPYC, AMD EPYC 9755)."]}